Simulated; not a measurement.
{"series": "Ions by the loss of H from SiHEtₙ, in the gas", "what_changes": "the number of Et ligands, n", "about": "These values are gathered from the members' own records, and the series may have further members that aren't given here. A pair of members is compared in the methods that have both. The methods disagree on it if two put it in opposite orders, each by more than any stated margin, and it's otherwise too close to tell if one is within that margin. Signs are counted likewise. A percentage is null where the mean size is within the margin. Agreement between methods doesn't show that they're right.", "quantities": [{"quantity": "the threshold at 0 K of dissociative attachment, with the electron on what is lost, in eV", "methods_and_checks": ["A threshold is the least energy that an electron has to bring for the parts at rest, with no barrier or resonance calculated, and a negative one means that the step gives out energy. Single points in PySCF, in a triple-zeta basis with diffuse functions (quadruple zeta for CCSD(T)), on ωB97X-D3(BJ) structures, with a shared spin–orbit shift and, unless the value is vertical, zero-point energy. A member may never have been made. Each ion has the lowest form that any start reached. Other isomers weren't searched for, and may lie lower. Thresholds of attachment aren't checked against measurements."], "members": [{"member": "e⁻ + SiH → Si + H⁻", "ωB97M-V": 2.33, "PBE0-D3(BJ)": 2.39, "r²SCAN-D4": 2.32, "B2GP-PLYP-D3(BJ)": 2.48, "CCSD(T)": 2.33}, {"member": "e⁻ + SiHEt → SiEt + H⁻", "ωB97M-V": 2.5, "PBE0-D3(BJ)": 2.5, "r²SCAN-D4": 2.44, "B2GP-PLYP-D3(BJ)": 2.57, "CCSD(T)": 2.47}, {"member": "e⁻ + SiHEt2 → SiEt2 + H⁻", "ωB97M-V": 1.91, "PBE0-D3(BJ)": 2.29, "r²SCAN-D4": 2.35, "B2GP-PLYP-D3(BJ)": 2.29, "CCSD(T)": 2.06}, {"member": "e⁻ + SiHEt3 → SiEt3 + H⁻", "ωB97M-V": 3.29, "PBE0-D3(BJ)": 3.2, "r²SCAN-D4": 3.12, "B2GP-PLYP-D3(BJ)": 3.4, "CCSD(T)": 3.28}], "agreement": {"margin": 0.05, "all methods": {"on_each_member's_sign": {"agree": 4, "disagree": 0}, "on_each_pair's_order": {"agree": 5, "disagree": 0, "too_close_to_tell": 1}}, "PBE0-D3(BJ) against ωB97M-V": {"on_each_member's_sign": {"agree": 4, "disagree": 0}, "on_each_pair's_order": {"agree": 6, "disagree": 0}, "mean_difference": 0.0875, "mean_absolute_difference_as_percent_of_the_mean_size": 5.3, "mean_absolute_difference_in_changes_between_members_as_percent_of_their_mean_size": 34.1}, "r²SCAN-D4 against ωB97M-V": {"on_each_member's_sign": {"agree": 4, "disagree": 0}, "on_each_pair's_order": {"agree": 5, "disagree": 0, "too_close_to_tell": 1}, "mean_difference": 0.05, "mean_absolute_difference_as_percent_of_the_mean_size": 6.8, "mean_absolute_difference_in_changes_between_members_as_percent_of_their_mean_size": 43.6}, "B2GP-PLYP-D3(BJ) against ωB97M-V": {"on_each_member's_sign": {"agree": 4, "disagree": 0}, "on_each_pair's_order": {"agree": 6, "disagree": 0}, "mean_difference": 0.177, "mean_absolute_difference_as_percent_of_the_mean_size": 7.1, "mean_absolute_difference_in_changes_between_members_as_percent_of_their_mean_size": 22.5}, "CCSD(T) against ωB97M-V": {"on_each_member's_sign": {"agree": 4, "disagree": 0}, "on_each_pair's_order": {"agree": 6, "disagree": 0}, "mean_difference": 0.0275, "mean_absolute_difference_as_percent_of_the_mean_size": 1.9, "mean_absolute_difference_in_changes_between_members_as_percent_of_their_mean_size": 12.8}}}, {"quantity": "the threshold at 0 K of dissociative ionisation, in eV", "methods_and_checks": ["A threshold is the least energy that an electron has to bring for the parts at rest, with no barrier or resonance calculated, and a negative one means that the step gives out energy. Single points in PySCF, in a triple-zeta basis with diffuse functions (quadruple zeta for CCSD(T)), on ωB97X-D3(BJ) structures, with a shared spin–orbit shift and, unless the value is vertical, zero-point energy. A member may never have been made. Each ion has the lowest form that any start reached. Other isomers weren't searched for, and may lie lower. The check that follows covers only the members that are marked as within it. On 16 measured thresholds of dissociative ionisation (of halomethanes, three hydrides and three carbonyls), ωB97M-V is off by a mean of 0.25 eV (2.1%), which passes the limit of 3% that was set beforehand, as do its trends."], "members": [{"member": "e⁻ + SiH → Si⁺ + H + 2 e⁻", "ωB97M-V": 10.99, "PBE0-D3(BJ)": 11.17, "r²SCAN-D4": 11.3, "B2GP-PLYP-D3(BJ)": 10.99, "CCSD(T)": 11.16}, {"member": "e⁻ + SiHEt → SiEt⁺ + H + 2 e⁻", "ωB97M-V": 9.83, "PBE0-D3(BJ)": 9.9, "r²SCAN-D4": 9.98, "B2GP-PLYP-D3(BJ)": 9.85, "CCSD(T)": 10.01}, {"member": "e⁻ + SiHEt2 → SiEt2⁺ + H + 2 e⁻", "ωB97M-V": 10.21, "PBE0-D3(BJ)": 10.18, "r²SCAN-D4": 10.25, "B2GP-PLYP-D3(BJ)": 10.26, "CCSD(T)": 10.42}, {"member": "e⁻ + SiHEt3 → SiEt3⁺ + H + 2 e⁻", "ωB97M-V": 9.89, "PBE0-D3(BJ)": 9.79, "r²SCAN-D4": 9.87, "B2GP-PLYP-D3(BJ)": 9.86, "CCSD(T)": 10.05}], "agreement": {"margin": 0.05, "all methods": {"on_each_member's_sign": {"agree": 4, "disagree": 0}, "on_each_pair's_order": {"agree": 5, "disagree": 1}}, "PBE0-D3(BJ) against ωB97M-V": {"on_each_member's_sign": {"agree": 4, "disagree": 0}, "on_each_pair's_order": {"agree": 5, "disagree": 1}, "mean_difference": 0.03, "mean_absolute_difference_as_percent_of_the_mean_size": 0.9, "mean_absolute_difference_in_changes_between_members_as_percent_of_their_mean_size": 24.7}, "r²SCAN-D4 against ωB97M-V": {"on_each_member's_sign": {"agree": 4, "disagree": 0}, "on_each_pair's_order": {"agree": 5, "disagree": 1}, "mean_difference": 0.12, "mean_absolute_difference_as_percent_of_the_mean_size": 1.3, "mean_absolute_difference_in_changes_between_members_as_percent_of_their_mean_size": 28.9}, "B2GP-PLYP-D3(BJ) against ωB97M-V": {"on_each_member's_sign": {"agree": 4, "disagree": 0}, "on_each_pair's_order": {"agree": 5, "disagree": 0, "too_close_to_tell": 1}, "mean_difference": 0.01, "mean_absolute_difference_as_percent_of_the_mean_size": 0.2, "mean_absolute_difference_in_changes_between_members_as_percent_of_their_mean_size": 6.8}, "CCSD(T) against ωB97M-V": {"on_each_member's_sign": {"agree": 4, "disagree": 0}, "on_each_pair's_order": {"agree": 5, "disagree": 0, "too_close_to_tell": 1}, "mean_difference": 0.18, "mean_absolute_difference_as_percent_of_the_mean_size": 1.8, "mean_absolute_difference_in_changes_between_members_as_percent_of_their_mean_size": 4.2}}}, {"quantity": "the threshold at 0 K of dissociative attachment, with the electron on what remains, in eV", "methods_and_checks": ["A threshold is the least energy that an electron has to bring for the parts at rest, with no barrier or resonance calculated, and a negative one means that the step gives out energy. Single points in PySCF, in a triple-zeta basis with diffuse functions (quadruple zeta for CCSD(T)), on ωB97X-D3(BJ) structures, with a shared spin–orbit shift and, unless the value is vertical, zero-point energy. A member may never have been made. Each ion has the lowest form that any start reached. Other isomers weren't searched for, and may lie lower. Thresholds of attachment aren't checked against measurements."], "members": [{"member": "e⁻ + SiH → Si⁻ + H", "ωB97M-V": 1.82, "PBE0-D3(BJ)": 1.53, "r²SCAN-D4": 1.48, "B2GP-PLYP-D3(BJ)": 1.73, "CCSD(T)": 1.64}, {"member": "e⁻ + SiHEt → SiEt⁻ + H", "ωB97M-V": 2.5, "PBE0-D3(BJ)": 2.13, "r²SCAN-D4": 2.05, "B2GP-PLYP-D3(BJ)": 2.27, "CCSD(T)": 2.29}, {"member": "e⁻ + SiHEt2 → SiEt2⁻ + H", "ωB97M-V": 2.24, "PBE0-D3(BJ)": 2.23, "r²SCAN-D4": 2.26, "B2GP-PLYP-D3(BJ)": 2.29, "CCSD(T)": 2.22}, {"member": "e⁻ + SiHEt3 → SiEt3⁻ + H", "ωB97M-V": 2.99, "PBE0-D3(BJ)": 2.93, "r²SCAN-D4": 2.96, "B2GP-PLYP-D3(BJ)": 3.0, "CCSD(T)": 2.94}], "agreement": {"margin": 0.05, "all methods": {"on_each_member's_sign": {"agree": 4, "disagree": 0}, "on_each_pair's_order": {"agree": 5, "disagree": 1}}, "PBE0-D3(BJ) against ωB97M-V": {"on_each_member's_sign": {"agree": 4, "disagree": 0}, "on_each_pair's_order": {"agree": 5, "disagree": 1}, "mean_difference": -0.183, "mean_absolute_difference_as_percent_of_the_mean_size": 7.6, "mean_absolute_difference_in_changes_between_members_as_percent_of_their_mean_size": 34.7}, "r²SCAN-D4 against ωB97M-V": {"on_each_member's_sign": {"agree": 4, "disagree": 0}, "on_each_pair's_order": {"agree": 5, "disagree": 1}, "mean_difference": -0.2, "mean_absolute_difference_as_percent_of_the_mean_size": 8.8, "mean_absolute_difference_in_changes_between_members_as_percent_of_their_mean_size": 45.6}, "B2GP-PLYP-D3(BJ) against ωB97M-V": {"on_each_member's_sign": {"agree": 4, "disagree": 0}, "on_each_pair's_order": {"agree": 5, "disagree": 0, "too_close_to_tell": 1}, "mean_difference": -0.065, "mean_absolute_difference_as_percent_of_the_mean_size": 4.0, "mean_absolute_difference_in_changes_between_members_as_percent_of_their_mean_size": 24.9}, "CCSD(T) against ωB97M-V": {"on_each_member's_sign": {"agree": 4, "disagree": 0}, "on_each_pair's_order": {"agree": 6, "disagree": 0}, "mean_difference": -0.115, "mean_absolute_difference_as_percent_of_the_mean_size": 4.8, "mean_absolute_difference_in_changes_between_members_as_percent_of_their_mean_size": 18.6}}}]}